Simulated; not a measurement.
{"formula": "Sr2Al6O11", "space_group": "Pnnm", "property": "dielectric response", "method": {"name": "r²SCAN perturbation theory, at 0 K", "program": "dft", "known_error": "In our tests against measurements, in r²SCAN, electronic permittivities of main-group and closed-shell compounds were typically 4% too high (65 crystals), and static ones under 20 were 4% off (85, mostly measured at room temperature)."}, "notes": ["The indices and the reflectance, at normal incidence, hold well below the gap and above the vibrations, and the polarisability is by Clausius and Mossotti's relation. A single permittivity is a mean over directions, and the single index and the reflectance follow from the mean electronic permittivity. The principal indices are listed lowest first, and the birefringence is their spread.", "Tensors have x along a and y in the plane of a and b, and a Born tensor is that of the atom at its site's listed position, with a row for each direction of the field. An element's sites are numbered in the structure's order.", "The listed frequencies are harmonic, at Γ and transverse, with each degenerate set given once. Stability away from Γ wasn't calculated.", "The remaining notes are on the crystal's structure and ground state.", "The gap in r²SCAN is typically 20 to 30% too narrow, by our tests."], "structure": {"cell": {"a": 4.883, "b": 21.936, "c": 8.404}, "sites": [["Sr", "4g", 0.0394, 0.1545, 0], ["Sr", "4g", 0.3815, 0.6386, 0], ["Al", "2a", 0, 0, 0], ["Al", "2c", 0, 0.5, 0], ["Al", "4e", 0, 0, 0.3331], ["Al", "8h", 0.0086, 0.4256, 0.321], ["Al", "8h", 0.119, 0.286, 0.2054], ["O", "4g", 0.062, 0.2965, 0], ["O", "4g", 0.3294, 0.4551, 0], ["O", "4g", 0.3269, 0.0558, 0], ["O", "8h", 0.0035, 0.6537, 0.3186], ["O", "8h", 0.0248, 0.7843, 0.2629], ["O", "8h", 0.1503, 0.9513, 0.163], ["O", "8h", 0.1772, 0.5481, 0.1583]], "relaxed_in": "r²SCAN", "starting_structure": "a measured one from the Crystallography Open Database"}, "values": {"static_permittivity": 10.7, "electronic_permittivity": 2.89, "ionic_permittivity": 7.82, "refractive_index": 1.7, "principal_refractive_indices": [1.696, 1.699, 1.707], "birefringence": 0.011, "reflectance_below_the_gap": 0.067, "electronic_polarisability_Å3_per_formula_unit": 20.8, "static_permittivity_tensor": [[11.1, 0, 0], [0, 9.94, 0], [0, 0, 11.1]], "electronic_permittivity_tensor": [[2.89, 0, 0], [0, 2.91, 0], [0, 0, 2.88]], "born_charges_e": [{"site": "Sr1", "mean": 2.47, "tensor": [[2.42, -0.09, 0], [-0.07, 2.53, 0], [0, 0, 2.46]]}, {"site": "Sr2", "mean": 2.52, "tensor": [[2.38, -0.03, 0], [-0.01, 2.81, 0], [0, 0, 2.36]]}, {"site": "Al1", "mean": 2.93, "tensor": [[3.05, 0.01, 0], [0.14, 2.73, 0], [0, 0, 3.0]]}, {"site": "Al2", "mean": 2.83, "tensor": [[3.14, 0.03, 0], [0.11, 2.38, 0], [0, 0, 2.98]]}, {"site": "Al3", "mean": 2.83, "tensor": [[2.99, 0.05, 0], [0.04, 2.39, 0], [0, 0, 3.1]]}, {"site": "Al4", "mean": 2.6, "tensor": [[2.56, 0.02, -0.03], [0.07, 2.62, -0.09], [-0.02, -0.01, 2.62]]}, {"site": "Al5", "mean": 2.55, "tensor": [[2.54, 0.01, 0.02], [-0.03, 2.64, 0.06], [0.06, 0.04, 2.47]]}, {"site": "O1", "mean": -1.94, "tensor": [[-1.6, 0.09, 0], [0.15, -1.64, 0], [0, 0, -2.57]]}, {"site": "O2", "mean": -1.96, "tensor": [[-2.06, 0.18, 0], [0.14, -1.83, 0], [0, 0, -1.98]]}, {"site": "O3", "mean": -1.91, "tensor": [[-1.96, -0.2, 0], [-0.18, -1.73, 0], [0, 0, -2.03]]}, {"site": "O4", "mean": -1.87, "tensor": [[-1.69, 0.14, -0.11], [0.11, -2.27, 0.31], [-0.12, 0.33, -1.66]]}, {"site": "O5", "mean": -1.89, "tensor": [[-2.05, -0.15, -0.15], [-0.18, -1.96, -0.13], [-0.18, -0.11, -1.65]]}, {"site": "O6", "mean": -1.92, "tensor": [[-2.03, 0.33, -0.03], [0.27, -1.77, -0.1], [-0.07, -0.09, -1.96]]}, {"site": "O7", "mean": -1.92, "tensor": [[-1.96, 0.12, 0.12], [0.08, -1.8, -0.17], [0.11, -0.19, -1.99]]}], "infrared_active_frequencies_cm-1": [51, 80, 87, 90, 90, 102, 108, 110, 117, 120, 133, 148, 150, 155, 183, 192, 195, 200, 215, 222, 231, 238, 244, 254, 274, 279, 290, 305, 313, 321, 321, 327, 328, 338, 352, 352, 360, 360, 378, 390, 394, 396, 400, 403, 417, 428, 435, 436, 440, 445, 462, 468, 473, 493, 494, 513, 524, 534, 535, 538, 546, 548, 562, 572, 578, 600, 604, 610, 631, 633, 650, 650, 653, 671, 678, 698, 701, 754, 759, 785, 789, 793, 806, 812, 841, 859, 865, 874, 902, 914, 952], "permittivity_that_each_adds": [0.01, 0.08, 1.28, 0.66, 0.63, 0.38, 0.0, 0.03, 0.04, 0.01, 0.51, 0.34, 0.5, 0.06, 0.41, 0.0, 0.06, 0.01, 0.01, 0.0, 0.0, 0.02, 0.01, 0.02, 0.0, 0.0, 0.02, 0.01, 0.02, 0.01, 0.03, 0.0, 0.02, 0.0, 0.0, 0.01, 0.08, 0.0, 0.01, 0.15, 0.01, 0.07, 0.13, 0.01, 0.09, 0.15, 0.04, 0.04, 0.06, 0.01, 0.27, 0.01, 0.13, 0.0, 0.12, 0.12, 0.0, 0.0, 0.08, 0.0, 0.04, 0.08, 0.0, 0.01, 0.06, 0.03, 0.0, 0.02, 0.0, 0.12, 0.02, 0.02, 0.01, 0.0, 0.08, 0.1, 0.0, 0.01, 0.1, 0.1, 0.07, 0.0, 0.04, 0.01, 0.01, 0.05, 0.02, 0.0, 0.01, 0.04, 0.0], "other_optical_frequencies_cm-1": [51, 53, 59, 64, 72, 84, 91, 93, 100, 110, 112, 116, 126, 127, 133, 133, 142, 143, 143, 170, 176, 176, 183, 193, 201, 209, 210, 225, 231, 238, 241, 247, 252, 259, 264, 271, 273, 275, 278, 285, 294, 295, 297, 298, 302, 310, 312, 321, 323, 340, 365, 370, 371, 372, 380, 385, 386, 387, 388, 389, 394, 397, 400, 415, 422, 427, 430, 433, 435, 444, 446, 464, 465, 466, 471, 471, 478, 478, 490, 490, 492, 492, 501, 510, 511, 511, 520, 535, 535, 538, 548, 573, 575, 580, 587, 590, 597, 597, 605, 617, 623, 640, 652, 657, 668, 669, 670, 706, 722, 723, 736, 737, 758, 786, 787, 788, 789, 791, 800, 802, 811, 812, 812, 849, 859, 872, 878, 889, 891, 892, 919, 924, 952, 966], "highest_polar_longitudinal_frequency_cm-1": 965}, "ground_state": {"method": "r²SCAN", "program": "dft", "energy_above_hull_meV_per_atom": 0, "magnetic_order": "none"}, "notes_on_the_results": {"notes": ["Of the 7.82 that the ions add to the mean permittivity, 1.28 comes from the vibration at 87 cm⁻¹ (kinetic energy 61% Sr, 25% O and 14% Al), 0.66 from that at 90 cm⁻¹ (75% Sr and 17% O) and 0.63 from that at 90 cm⁻¹ (80% Sr and 16% O). The polar vibrations' mean frequency, weighted by what each adds and taken over inverse squares, is 129 cm⁻¹.", "The lowest optical vibration's kinetic energy is 73% Sr, 15% O and 12% Al, and the highest one's 71% O and 29% Al.", "The structure's symmetry forbids piezoelectricity."]}, "run_times": {"this_property": ["r²SCAN DFPT Γ-point phonons, permittivity and Born charges with their ground state (76 atoms, 12 k-points, 48-point k-mesh for the field's response in a reduced basis): 50 min on 16 vCPUs (AMD EPYC)."]}}